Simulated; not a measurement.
{"series": "Added H atoms in amorphous Ga–Zn oxide (Ga:Zn = 2:1)", "what_changes": "the site", "about": "These values are gathered from the members' own records, and the series may have further members that aren't given here. A pair of members is compared in the methods that have both. The methods disagree on it if two put it in opposite orders, each by more than any stated margin, and it's otherwise too close to tell if one is within that margin. Signs are counted likewise. A percentage is null where the mean size is within the margin. Agreement between methods doesn't show that they're right.", "quantities": [{"quantity": "the level (+1/−1) from the conduction edge, in eV", "methods_and_checks": ["Plane-wave PAW DFT, in periodic amorphous cells of about 72 metal atoms that a learned potential quenched and r²SCAN relaxed. r²SCAN found the structures, and the hybrids are single points there. DD-PBE0 has 1/ε∞ of exact exchange, and HISS is a double range-separated hybrid. \"HSE06, relaxed\" is no single point, but has each structure converged again in HSE06. At each charge DFT relaxed starting structures about the site, and for a full shell that stayed there a learned potential proposed more. The lowest form at the site was taken, which needn't be the lowest in the cell. Where hops were searched, it then settled, step by step, into any lower minimum that it reaches with its electrons kept, either over less than 0.2 eV or, if that minimum is no hop away, by a way no higher than its lowest hop. Values are for the settled form unless they say otherwise. H was searched throughout one sphere, of radius 3.5 Å about an O, so its forms lie at different places. At +1 it's a hydroxyl. At −1 it was searched as H⁻ on metal, and separately as a hydroxyl beside two electrons that metals trap within 4.2 Å of the H, and a level takes the lower of those in each method unless it says otherwise. That second search mostly began by drawing two metals together as the O between them made way. It had no learned potential, hops or settling, so how fast its form arises is unknown, and charge 0 wasn't started from it. A formation energy has the Fermi level at the conduction edge, counts O from ½O₂ and H from ½H₂ at rest, and has Kumagai and Oba's correction for a charge's images. A level (q/q′) is the Fermi level at which those charges tie. Levels are counted from the same method's conduction edge in the perfect cell, with its atoms at rest, so a negative one is in the gap and a positive one in the band. A site that has no such form, as one that traps nothing, has no value. From each method's conduction edge, 29 levels lay on average 0.57 eV higher in r²SCAN than in the RPA with G₀W₀'s edge, and 0.40 higher in HSE06 (19 and 14% of G₀W₀'s gap). DD-PBE0's and HISS's differed from the RPA's by 2 and 5% of it (root mean squares), though their gaps are 17% wider. In a larger sample r²SCAN's offset from the RPA was about 60% greater in Ga₂O₃ than in In-rich films, and HSE06's 35% (from seven and eight levels), so both probably understate a fall in levels with Ga. Shallow forms may ionise in a larger cell, and are commonest in films with little Ga. We found no measured thermodynamic level or formation energy of this defect in an amorphous film, so those and their trends with composition are unchecked. r²SCAN and HSE06 make H a shallow donor in crystalline ZnO, In₂O₃ and β-Ga₂O₃, as H or muonium is observed to be, while DD-PBE0 and HISS put its (+1/−1) level 0.3 eV under β-Ga₂O₃'s conduction edge. In dense amorphous InGaZnO₄ each method makes the lowest H⁺ stabler than the lowest H⁻ up to the conduction edge, in all eight cells, and in HSE06 no neutral atom was stable at any of 58 sites, as measured carriers and muons imply. A hydroxyl beside two trapped electrons, which was searched after that check, is stabler than the cell's lowest H⁺ at the edge in one of them in DD-PBE0 and HISS, and in none in r²SCAN or HSE06. With no bar set, H⁻'s filled level there (at the 50 or so sites where it stood out from the valence band) was on average 27% shallower in HSE06 than a measured state that grows with H but may be OH's, and 3 to 6% deeper in HISS and DD-PBE0. Five of hydrogen's harmonic wavenumbers in crystalline ZnO and In₂O₃ were 5.3% from measured ones in r²SCAN (root mean square, with the stretches' anharmonicity taken out), which just misses our bar of 5%. HSE06's gap of amorphous InGaZnO₄ is 21% under measured ones, and DD-PBE0's and HISS's are 8 to 9% over."], "members": [{"member": "cell 1, site 101", "r²SCAN": 0.37, "HSE06": 0.15, "DD-PBE0": -0.33, "HISS": -0.04}, {"member": "cell 1, site 114", "r²SCAN": 0.3, "HSE06": 0.03, "DD-PBE0": -0.48, "HISS": -0.26, "HSE06, relaxed": 0.0}, {"member": "cell 1, site 127", "r²SCAN": 0.38, "HSE06": 0.16, "DD-PBE0": -0.35, "HISS": -0.07, "HSE06, relaxed": 0.14}, {"member": "cell 1, site 96", "r²SCAN": 0.09, "HSE06": -0.13, "DD-PBE0": -0.67, "HISS": -0.48, "HSE06, relaxed": -0.16}, {"member": "cell 2, site 126", "r²SCAN": 0.17, "HSE06": -0.05, "DD-PBE0": -0.57, "HISS": -0.35, "HSE06, relaxed": -0.08}, {"member": "cell 2, site 149", "r²SCAN": 0.27, "HSE06": 0.07, "DD-PBE0": -0.44, "HISS": -0.22, "HSE06, relaxed": 0.05}, {"member": "cell 2, site 156", "r²SCAN": 0.39, "HSE06": 0.16, "DD-PBE0": -0.4, "HISS": -0.22, "HSE06, relaxed": 0.13}, {"member": "cell 2, site 87", "r²SCAN": 0.4, "HSE06": 0.19, "DD-PBE0": -0.35, "HISS": -0.18}, {"member": "cell 3, site 101", "r²SCAN": 0.19, "HSE06": -0.05, "DD-PBE0": -0.59, "HISS": -0.37, "HSE06, relaxed": -0.08}, {"member": "cell 3, site 103", "r²SCAN": 0.58, "HSE06": 0.35, "HISS": -0.06, "HSE06, relaxed": 0.32}, {"member": "cell 3, site 167", "r²SCAN": 0.72, "HSE06": 0.53, "DD-PBE0": 0.07, "HISS": 0.35, "HSE06, relaxed": 0.5}, {"member": "cell 3, site 93", "r²SCAN": 0.76, "HSE06": 0.5, "DD-PBE0": -0.02, "HISS": 0.19, "HSE06, relaxed": 0.48}, {"member": "cell 4, site 103", "r²SCAN": 0.45, "DD-PBE0": -0.32, "HSE06, relaxed": 0.18}, {"member": "cell 4, site 104", "r²SCAN": 0.6, "HSE06": 0.35, "HISS": -0.04, "HSE06, relaxed": 0.33}, {"member": "cell 4, site 160", "r²SCAN": 0.42, "HSE06": 0.18, "DD-PBE0": -0.33, "HISS": -0.08, "HSE06, relaxed": 0.14}, {"member": "cell 4, site 161", "HSE06": 0.18, "DD-PBE0": -0.4, "HISS": -0.2, "HSE06, relaxed": 0.15}, {"member": "cell 5, site 118", "r²SCAN": 0.04, "HSE06": -0.24, "DD-PBE0": -0.78, "HISS": -0.54, "HSE06, relaxed": -0.27}, {"member": "cell 5, site 133", "r²SCAN": 0.33, "HSE06": 0.06, "DD-PBE0": -0.52, "HISS": -0.42, "HSE06, relaxed": 0.04}, {"member": "cell 5, site 152", "r²SCAN": 0.16, "HSE06": -0.05, "DD-PBE0": -0.57, "HISS": -0.39, "HSE06, relaxed": -0.07}, {"member": "cell 5, site 164", "r²SCAN": 0.42, "HSE06": 0.17, "DD-PBE0": -0.38, "HSE06, relaxed": 0.15}, {"member": "cell 6, site 108", "r²SCAN": 0.5, "HSE06": 0.28, "DD-PBE0": -0.23, "HISS": 0.0, "HSE06, relaxed": 0.26}, {"member": "cell 6, site 112", "r²SCAN": 0.49, "HSE06": 0.29, "DD-PBE0": -0.25, "HISS": -0.03, "HSE06, relaxed": 0.27}, {"member": "cell 6, site 79", "r²SCAN": 0.1, "HSE06": -0.13, "DD-PBE0": -0.63, "HISS": -0.4, "HSE06, relaxed": -0.15}, {"member": "cell 6, site 94", "r²SCAN": 0.53, "HSE06": 0.31, "DD-PBE0": -0.24, "HISS": -0.03, "HSE06, relaxed": 0.29}, {"member": "cell 7, site 112", "HSE06": 0.19, "DD-PBE0": -0.3, "HISS": -0.02, "HSE06, relaxed": 0.15}, {"member": "cell 7, site 136", "r²SCAN": 0.45, "HSE06": 0.25, "DD-PBE0": -0.26, "HISS": 0.02, "HSE06, relaxed": 0.22}, {"member": "cell 7, site 140", "HSE06": 0.2, "DD-PBE0": -0.33, "HISS": -0.07, "HSE06, relaxed": 0.18}, {"member": "cell 7, site 88", "r²SCAN": 0.45, "DD-PBE0": -0.29, "HISS": -0.01, "HSE06, relaxed": 0.19}, {"member": "cell 8, site 138", "note": "Its defect led to a lower form of the cell.", "r²SCAN": 0.2, "HSE06": -0.05, "DD-PBE0": -0.59, "HISS": -0.4, "HSE06, relaxed": -0.07}, {"member": "cell 8, site 148", "r²SCAN": 0.4, "HSE06": 0.15, "DD-PBE0": -0.34, "HISS": -0.04, "HSE06, relaxed": 0.13}, {"member": "cell 8, site 160", "r²SCAN": 0.54, "HSE06": 0.34, "DD-PBE0": -0.17, "HISS": 0.1, "HSE06, relaxed": 0.32}, {"member": "cell 8, site 77", "r²SCAN": 0.39, "HSE06": 0.16, "DD-PBE0": -0.41, "HISS": -0.22, "HSE06, relaxed": 0.13}]}, {"quantity": "the level (+1/−1) from the conduction edge once each charge has made the most downhill of its lowest few hops, if any, in eV", "methods_and_checks": ["Plane-wave PAW DFT, in periodic amorphous cells of about 72 metal atoms that a learned potential quenched and r²SCAN relaxed. r²SCAN found the structures, and the hybrids are single points there. DD-PBE0 has 1/ε∞ of exact exchange, and HISS is a double range-separated hybrid. \"HSE06, relaxed\" is no single point, but has each structure converged again in HSE06. At each charge DFT relaxed starting structures about the site, and for a full shell that stayed there a learned potential proposed more. The lowest form at the site was taken, which needn't be the lowest in the cell. Where hops were searched, it then settled, step by step, into any lower minimum that it reaches with its electrons kept, either over less than 0.2 eV or, if that minimum is no hop away, by a way no higher than its lowest hop. Values are for the settled form unless they say otherwise. H was searched throughout one sphere, of radius 3.5 Å about an O, so its forms lie at different places. At +1 it's a hydroxyl. At −1 it was searched as H⁻ on metal, and separately as a hydroxyl beside two electrons that metals trap within 4.2 Å of the H, and a level takes the lower of those in each method unless it says otherwise. That second search mostly began by drawing two metals together as the O between them made way. It had no learned potential, hops or settling, so how fast its form arises is unknown, and charge 0 wasn't started from it. A formation energy has the Fermi level at the conduction edge, counts O from ½O₂ and H from ½H₂ at rest, and has Kumagai and Oba's correction for a charge's images. A level (q/q′) is the Fermi level at which those charges tie. Levels are counted from the same method's conduction edge in the perfect cell, with its atoms at rest, so a negative one is in the gap and a positive one in the band. A site that has no such form, as one that traps nothing, has no value. From each method's conduction edge, 29 levels lay on average 0.57 eV higher in r²SCAN than in the RPA with G₀W₀'s edge, and 0.40 higher in HSE06 (19 and 14% of G₀W₀'s gap). DD-PBE0's and HISS's differed from the RPA's by 2 and 5% of it (root mean squares), though their gaps are 17% wider. In a larger sample r²SCAN's offset from the RPA was about 60% greater in Ga₂O₃ than in In-rich films, and HSE06's 35% (from seven and eight levels), so both probably understate a fall in levels with Ga. Shallow forms may ionise in a larger cell, and are commonest in films with little Ga. We found no measured thermodynamic level or formation energy of this defect in an amorphous film, so those and their trends with composition are unchecked. r²SCAN and HSE06 make H a shallow donor in crystalline ZnO, In₂O₃ and β-Ga₂O₃, as H or muonium is observed to be, while DD-PBE0 and HISS put its (+1/−1) level 0.3 eV under β-Ga₂O₃'s conduction edge. In dense amorphous InGaZnO₄ each method makes the lowest H⁺ stabler than the lowest H⁻ up to the conduction edge, in all eight cells, and in HSE06 no neutral atom was stable at any of 58 sites, as measured carriers and muons imply. A hydroxyl beside two trapped electrons, which was searched after that check, is stabler than the cell's lowest H⁺ at the edge in one of them in DD-PBE0 and HISS, and in none in r²SCAN or HSE06. With no bar set, H⁻'s filled level there (at the 50 or so sites where it stood out from the valence band) was on average 27% shallower in HSE06 than a measured state that grows with H but may be OH's, and 3 to 6% deeper in HISS and DD-PBE0. Five of hydrogen's harmonic wavenumbers in crystalline ZnO and In₂O₃ were 5.3% from measured ones in r²SCAN (root mean square, with the stretches' anharmonicity taken out), which just misses our bar of 5%. HSE06's gap of amorphous InGaZnO₄ is 21% under measured ones, and DD-PBE0's and HISS's are 8 to 9% over."], "members": [{"member": "cell 1, site 101", "r²SCAN": 0.37, "HSE06": 0.15, "DD-PBE0": -0.33, "HISS": -0.04}, {"member": "cell 1, site 114", "r²SCAN": 0.25, "HSE06": 0.0, "DD-PBE0": -0.56, "HISS": -0.39, "HSE06, relaxed": -0.03}, {"member": "cell 1, site 127", "r²SCAN": 0.38, "HSE06": 0.16, "DD-PBE0": -0.35, "HISS": -0.07, "HSE06, relaxed": 0.14}, {"member": "cell 1, site 96", "r²SCAN": 0.09, "HSE06": -0.13, "DD-PBE0": -0.67, "HISS": -0.48, "HSE06, relaxed": -0.16}, {"member": "cell 2, site 126", "r²SCAN": 0.17, "HSE06": -0.05, "DD-PBE0": -0.57, "HISS": -0.35, "HSE06, relaxed": -0.08}, {"member": "cell 2, site 149", "r²SCAN": 0.28, "HSE06": 0.07, "DD-PBE0": -0.44, "HISS": -0.24, "HSE06, relaxed": 0.05}, {"member": "cell 2, site 156", "r²SCAN": 0.39, "HSE06": 0.16, "DD-PBE0": -0.4, "HISS": -0.22, "HSE06, relaxed": 0.13}, {"member": "cell 2, site 87", "r²SCAN": 0.4, "HSE06": 0.19, "DD-PBE0": -0.35, "HISS": -0.18}, {"member": "cell 3, site 101", "r²SCAN": 0.24, "HSE06": 0.01, "DD-PBE0": -0.52, "HISS": -0.28, "HSE06, relaxed": -0.01}, {"member": "cell 3, site 103", "DD-PBE0": -0.06}, {"member": "cell 3, site 167", "r²SCAN": 0.72, "HSE06": 0.53, "DD-PBE0": 0.07, "HISS": 0.35, "HSE06, relaxed": 0.5}, {"member": "cell 3, site 93", "r²SCAN": 0.76, "HSE06": 0.5, "DD-PBE0": -0.02, "HISS": 0.19, "HSE06, relaxed": 0.48}, {"member": "cell 4, site 103", "r²SCAN": 0.45, "DD-PBE0": -0.32, "HSE06, relaxed": 0.18}, {"member": "cell 4, site 104", "r²SCAN": 0.59, "DD-PBE0": -0.2, "HISS": -0.03, "HSE06, relaxed": 0.33}, {"member": "cell 4, site 160", "HSE06": 0.23, "DD-PBE0": -0.25, "HISS": 0.06}, {"member": "cell 4, site 161", "HSE06": 0.18, "DD-PBE0": -0.4, "HISS": -0.2, "HSE06, relaxed": 0.15}, {"member": "cell 5, site 118", "r²SCAN": 0.04, "HSE06": -0.24, "DD-PBE0": -0.78, "HISS": -0.54, "HSE06, relaxed": -0.27}, {"member": "cell 5, site 133", "r²SCAN": 0.33, "HSE06": 0.06, "DD-PBE0": -0.52, "HISS": -0.42, "HSE06, relaxed": 0.04}, {"member": "cell 5, site 152", "r²SCAN": 0.26, "HSE06": 0.06, "HISS": -0.27, "HSE06, relaxed": 0.04}, {"member": "cell 5, site 164", "r²SCAN": 0.29, "HSE06": 0.05, "DD-PBE0": -0.51, "HISS": -0.32, "HSE06, relaxed": 0.03}, {"member": "cell 6, site 108", "r²SCAN": 0.5, "HSE06": 0.28, "DD-PBE0": -0.23, "HISS": 0.0, "HSE06, relaxed": 0.26}, {"member": "cell 6, site 112", "r²SCAN": 0.49, "HSE06": 0.29, "DD-PBE0": -0.25, "HISS": -0.03, "HSE06, relaxed": 0.27}, {"member": "cell 6, site 79", "r²SCAN": 0.1, "HSE06": -0.13, "DD-PBE0": -0.63, "HISS": -0.4, "HSE06, relaxed": -0.15}, {"member": "cell 6, site 94", "r²SCAN": 0.53, "HSE06": 0.31, "DD-PBE0": -0.24, "HISS": -0.03, "HSE06, relaxed": 0.29}, {"member": "cell 7, site 112", "r²SCAN": 0.5, "HSE06": 0.25, "DD-PBE0": -0.26, "HISS": -0.04, "HSE06, relaxed": 0.22}, {"member": "cell 7, site 136", "r²SCAN": 0.45, "HSE06": 0.25, "DD-PBE0": -0.26, "HISS": 0.02, "HSE06, relaxed": 0.22}, {"member": "cell 7, site 140", "r²SCAN": 0.63, "HSE06": 0.4, "DD-PBE0": -0.11, "HISS": 0.17, "HSE06, relaxed": 0.37}, {"member": "cell 7, site 88", "r²SCAN": 0.45, "DD-PBE0": -0.29, "HISS": -0.01, "HSE06, relaxed": 0.19}, {"member": "cell 8, site 138", "note": "Its defect led to a lower form of the cell.", "r²SCAN": 0.2, "HSE06": -0.05, "DD-PBE0": -0.59, "HISS": -0.4, "HSE06, relaxed": -0.07}, {"member": "cell 8, site 148", "r²SCAN": 0.4, "HSE06": 0.15, "DD-PBE0": -0.34, "HISS": -0.04, "HSE06, relaxed": 0.13}, {"member": "cell 8, site 160", "r²SCAN": 0.54, "HSE06": 0.34, "DD-PBE0": -0.17, "HISS": 0.1, "HSE06, relaxed": 0.32}, {"member": "cell 8, site 77", "r²SCAN": 0.39, "HSE06": 0.16, "DD-PBE0": -0.41, "HISS": -0.22, "HSE06, relaxed": 0.13}]}, {"quantity": "the formation energy at charge +1, in eV", "methods_and_checks": ["Plane-wave PAW DFT, in periodic amorphous cells of about 72 metal atoms that a learned potential quenched and r²SCAN relaxed. r²SCAN found the structures, and the hybrids are single points there. DD-PBE0 has 1/ε∞ of exact exchange, and HISS is a double range-separated hybrid. \"HSE06, relaxed\" is no single point, but has each structure converged again in HSE06. At each charge DFT relaxed starting structures about the site, and for a full shell that stayed there a learned potential proposed more. The lowest form at the site was taken, which needn't be the lowest in the cell. Where hops were searched, it then settled, step by step, into any lower minimum that it reaches with its electrons kept, either over less than 0.2 eV or, if that minimum is no hop away, by a way no higher than its lowest hop. Values are for the settled form unless they say otherwise. H was searched throughout one sphere, of radius 3.5 Å about an O, so its forms lie at different places. At +1 it's a hydroxyl. At −1 it was searched as H⁻ on metal, and separately as a hydroxyl beside two electrons that metals trap within 4.2 Å of the H, and a level takes the lower of those in each method unless it says otherwise. That second search mostly began by drawing two metals together as the O between them made way. It had no learned potential, hops or settling, so how fast its form arises is unknown, and charge 0 wasn't started from it. A formation energy has the Fermi level at the conduction edge, counts O from ½O₂ and H from ½H₂ at rest, and has Kumagai and Oba's correction for a charge's images. A level (q/q′) is the Fermi level at which those charges tie. Levels are counted from the same method's conduction edge in the perfect cell, with its atoms at rest, so a negative one is in the gap and a positive one in the band. A site that has no such form, as one that traps nothing, has no value. From each method's conduction edge, 29 levels lay on average 0.57 eV higher in r²SCAN than in the RPA with G₀W₀'s edge, and 0.40 higher in HSE06 (19 and 14% of G₀W₀'s gap). DD-PBE0's and HISS's differed from the RPA's by 2 and 5% of it (root mean squares), though their gaps are 17% wider. In a larger sample r²SCAN's offset from the RPA was about 60% greater in Ga₂O₃ than in In-rich films, and HSE06's 35% (from seven and eight levels), so both probably understate a fall in levels with Ga. Shallow forms may ionise in a larger cell, and are commonest in films with little Ga. We found no measured thermodynamic level or formation energy of this defect in an amorphous film, so those and their trends with composition are unchecked. r²SCAN and HSE06 make H a shallow donor in crystalline ZnO, In₂O₃ and β-Ga₂O₃, as H or muonium is observed to be, while DD-PBE0 and HISS put its (+1/−1) level 0.3 eV under β-Ga₂O₃'s conduction edge. In dense amorphous InGaZnO₄ each method makes the lowest H⁺ stabler than the lowest H⁻ up to the conduction edge, in all eight cells, and in HSE06 no neutral atom was stable at any of 58 sites, as measured carriers and muons imply. A hydroxyl beside two trapped electrons, which was searched after that check, is stabler than the cell's lowest H⁺ at the edge in one of them in DD-PBE0 and HISS, and in none in r²SCAN or HSE06. With no bar set, H⁻'s filled level there (at the 50 or so sites where it stood out from the valence band) was on average 27% shallower in HSE06 than a measured state that grows with H but may be OH's, and 3 to 6% deeper in HISS and DD-PBE0. Five of hydrogen's harmonic wavenumbers in crystalline ZnO and In₂O₃ were 5.3% from measured ones in r²SCAN (root mean square, with the stretches' anharmonicity taken out), which just misses our bar of 5%. HSE06's gap of amorphous InGaZnO₄ is 21% under measured ones, and DD-PBE0's and HISS's are 8 to 9% over."], "members": [{"member": "cell 1, site 101", "note": "Its own metals are GaZn.", "r²SCAN": -0.07, "HSE06": 0.15, "DD-PBE0": 0.65, "HISS": 0.41, "HSE06, relaxed": 0.18}, {"member": "cell 1, site 114", "note": "Its own metals are GaZn.", "r²SCAN": -0.23, "HSE06": 0.06, "DD-PBE0": 0.63, "HSE06, relaxed": 0.09}, {"member": "cell 1, site 127", "note": "Its own metals are GaZn2.", "r²SCAN": -0.3, "HSE06": -0.03, "DD-PBE0": 0.52, "HISS": 0.34, "HSE06, relaxed": -0.01}, {"member": "cell 1, site 96", "note": "Its own metals are Ga2.", "r²SCAN": 0.05, "HSE06": 0.31, "DD-PBE0": 0.81, "HISS": 0.59, "HSE06, relaxed": 0.33}, {"member": "cell 2, site 126", "note": "Its own metals are Zn3.", "r²SCAN": -0.74, "HSE06": -0.5, "DD-PBE0": 0.04, "HISS": -0.11, "HSE06, relaxed": -0.48}, {"member": "cell 2, site 149", "note": "Its own metals are Ga2.", "DD-PBE0": 0.68, "HISS": 0.53, "HSE06, relaxed": 0.15}, {"member": "cell 2, site 156", "note": "Its own metals are GaZn2.", "r²SCAN": -0.23, "HSE06": 0.04, "DD-PBE0": 0.59, "HISS": 0.45, "HSE06, relaxed": 0.06}, {"member": "cell 2, site 87", "note": "Its own metals are Ga2.", "r²SCAN": -0.65, "HSE06": -0.42, "DD-PBE0": 0.09, "HISS": -0.09, "HSE06, relaxed": -0.39}, {"member": "cell 3, site 101", "note": "Its own metals are Ga2.", "r²SCAN": -0.24, "HSE06": 0.02, "DD-PBE0": 0.56, "HISS": 0.34, "HSE06, relaxed": 0.04}, {"member": "cell 3, site 103", "note": "Its own metals are Ga2.", "r²SCAN": 0.03, "HSE06": 0.3, "DD-PBE0": 0.84, "HISS": 0.69, "HSE06, relaxed": 0.33}, {"member": "cell 3, site 167", "note": "Its own metals are GaZn.", "r²SCAN": -0.8, "DD-PBE0": -0.19, "HISS": -0.49, "HSE06, relaxed": -0.61}, {"member": "cell 3, site 93", "note": "Its own metals are GaZn2.", "r²SCAN": -0.44, "DD-PBE0": 0.31, "HISS": 0.11, "HSE06, relaxed": -0.18}, {"member": "cell 4, site 103", "note": "Its own metals are Ga2.", "r²SCAN": -0.38, "HSE06": -0.08, "DD-PBE0": 0.51, "HISS": 0.4, "HSE06, relaxed": -0.05}, {"member": "cell 4, site 104", "note": "Its own metals are Ga2.", "r²SCAN": -0.39, "HSE06": -0.08, "DD-PBE0": 0.5, "HISS": 0.35, "HSE06, relaxed": -0.06}, {"member": "cell 4, site 160", "note": "Its own metals are Ga2.", "r²SCAN": -0.52, "HSE06": -0.24, "DD-PBE0": 0.3, "HISS": 0.13}, {"member": "cell 4, site 161", "note": "Its own metals are Zn2.", "r²SCAN": -0.54, "HSE06": -0.35, "DD-PBE0": 0.14, "HISS": -0.15, "HSE06, relaxed": -0.33}, {"member": "cell 5, site 118", "note": "Its own metals are GaZn.", "r²SCAN": -0.37, "HSE06": -0.11, "DD-PBE0": 0.39, "HISS": 0.09, "HSE06, relaxed": -0.09}, {"member": "cell 5, site 133", "note": "Its own metals are GaZn2.", "HISS": 0.3, "HSE06, relaxed": -0.2}, {"member": "cell 5, site 152", "note": "Its own metals are GaZn2.", "r²SCAN": -0.14, "HSE06": 0.11, "DD-PBE0": 0.66, "HISS": 0.56, "HSE06, relaxed": 0.14}, {"member": "cell 5, site 164", "note": "Its own metals are Ga2.", "r²SCAN": -0.09, "HSE06": 0.2, "DD-PBE0": 0.76, "HISS": 0.56, "HSE06, relaxed": 0.22}, {"member": "cell 6, site 108", "note": "Its own metals are GaZn.", "r²SCAN": -0.31, "HSE06": -0.07, "DD-PBE0": 0.45, "HISS": 0.23, "HSE06, relaxed": -0.06}, {"member": "cell 6, site 112", "note": "Its own metals are GaZn.", "r²SCAN": -0.23, "HSE06": 0.01, "DD-PBE0": 0.56, "HISS": 0.38, "HSE06, relaxed": 0.03}, {"member": "cell 6, site 79", "note": "Its own metals are GaZn2.", "r²SCAN": 0.03, "HSE06": 0.32, "DD-PBE0": 0.86, "HISS": 0.69, "HSE06, relaxed": 0.34}, {"member": "cell 6, site 94", "note": "Its own metals are Ga2.", "r²SCAN": -0.09, "HSE06": 0.17, "DD-PBE0": 0.71, "HISS": 0.52, "HSE06, relaxed": 0.19}, {"member": "cell 7, site 112", "note": "Its own metals are GaZn2.", "r²SCAN": -0.27, "HSE06": -0.02, "DD-PBE0": 0.5, "HISS": 0.3, "HSE06, relaxed": 0.05}, {"member": "cell 7, site 136", "note": "Its own metals are GaZn2.", "r²SCAN": -0.58, "HSE06": -0.34, "DD-PBE0": 0.17, "HISS": -0.03, "HSE06, relaxed": -0.29}, {"member": "cell 7, site 140", "note": "Its own metals are Ga2.", "r²SCAN": -0.23, "HSE06": 0.05, "DD-PBE0": 0.6, "HISS": 0.4, "HSE06, relaxed": 0.1}, {"member": "cell 7, site 88", "note": "Its own metals are GaZn.", "r²SCAN": -0.69, "HSE06": -0.44, "DD-PBE0": 0.06, "HISS": -0.18, "HSE06, relaxed": -0.39}, {"member": "cell 8, site 138", "note": "Its own metals are GaZn. Its defect led to a lower form of the cell.", "r²SCAN": -0.19, "HSE06": 0.05, "DD-PBE0": 0.58, "HISS": 0.37, "HSE06, relaxed": 0.06}, {"member": "cell 8, site 148", "note": "Its own metals are GaZn.", "r²SCAN": -0.48, "DD-PBE0": 0.32, "HISS": 0.09, "HSE06, relaxed": -0.19}, {"member": "cell 8, site 160", "note": "Its own metals are Ga2.", "r²SCAN": -0.18, "HSE06": 0.04, "DD-PBE0": 0.61, "HISS": 0.45, "HSE06, relaxed": 0.06}, {"member": "cell 8, site 77", "note": "Its own metals are GaZn.", "r²SCAN": -0.33, "HSE06": -0.06, "DD-PBE0": 0.51, "HISS": 0.38, "HSE06, relaxed": -0.03}]}, {"quantity": "the formation energy at charge −1, in eV", "methods_and_checks": ["Plane-wave PAW DFT, in periodic amorphous cells of about 72 metal atoms that a learned potential quenched and r²SCAN relaxed. r²SCAN found the structures, and the hybrids are single points there. DD-PBE0 has 1/ε∞ of exact exchange, and HISS is a double range-separated hybrid. \"HSE06, relaxed\" is no single point, but has each structure converged again in HSE06. At each charge DFT relaxed starting structures about the site, and for a full shell that stayed there a learned potential proposed more. The lowest form at the site was taken, which needn't be the lowest in the cell. Where hops were searched, it then settled, step by step, into any lower minimum that it reaches with its electrons kept, either over less than 0.2 eV or, if that minimum is no hop away, by a way no higher than its lowest hop. Values are for the settled form unless they say otherwise. H was searched throughout one sphere, of radius 3.5 Å about an O, so its forms lie at different places. At +1 it's a hydroxyl. At −1 it was searched as H⁻ on metal, and separately as a hydroxyl beside two electrons that metals trap within 4.2 Å of the H, and a level takes the lower of those in each method unless it says otherwise. That second search mostly began by drawing two metals together as the O between them made way. It had no learned potential, hops or settling, so how fast its form arises is unknown, and charge 0 wasn't started from it. A formation energy has the Fermi level at the conduction edge, counts O from ½O₂ and H from ½H₂ at rest, and has Kumagai and Oba's correction for a charge's images. A level (q/q′) is the Fermi level at which those charges tie. Levels are counted from the same method's conduction edge in the perfect cell, with its atoms at rest, so a negative one is in the gap and a positive one in the band. A site that has no such form, as one that traps nothing, has no value. From each method's conduction edge, 29 levels lay on average 0.57 eV higher in r²SCAN than in the RPA with G₀W₀'s edge, and 0.40 higher in HSE06 (19 and 14% of G₀W₀'s gap). DD-PBE0's and HISS's differed from the RPA's by 2 and 5% of it (root mean squares), though their gaps are 17% wider. In a larger sample r²SCAN's offset from the RPA was about 60% greater in Ga₂O₃ than in In-rich films, and HSE06's 35% (from seven and eight levels), so both probably understate a fall in levels with Ga. Shallow forms may ionise in a larger cell, and are commonest in films with little Ga. We found no measured thermodynamic level or formation energy of this defect in an amorphous film, so those and their trends with composition are unchecked. r²SCAN and HSE06 make H a shallow donor in crystalline ZnO, In₂O₃ and β-Ga₂O₃, as H or muonium is observed to be, while DD-PBE0 and HISS put its (+1/−1) level 0.3 eV under β-Ga₂O₃'s conduction edge. In dense amorphous InGaZnO₄ each method makes the lowest H⁺ stabler than the lowest H⁻ up to the conduction edge, in all eight cells, and in HSE06 no neutral atom was stable at any of 58 sites, as measured carriers and muons imply. A hydroxyl beside two trapped electrons, which was searched after that check, is stabler than the cell's lowest H⁺ at the edge in one of them in DD-PBE0 and HISS, and in none in r²SCAN or HSE06. With no bar set, H⁻'s filled level there (at the 50 or so sites where it stood out from the valence band) was on average 27% shallower in HSE06 than a measured state that grows with H but may be OH's, and 3 to 6% deeper in HISS and DD-PBE0. Five of hydrogen's harmonic wavenumbers in crystalline ZnO and In₂O₃ were 5.3% from measured ones in r²SCAN (root mean square, with the stretches' anharmonicity taken out), which just misses our bar of 5%. HSE06's gap of amorphous InGaZnO₄ is 21% under measured ones, and DD-PBE0's and HISS's are 8 to 9% over."], "members": [{"member": "cell 1, site 101", "r²SCAN": 0.67, "HSE06": 0.45, "DD-PBE0": -0.02, "HISS": 0.33, "HSE06, relaxed": 0.42}, {"member": "cell 1, site 114", "r²SCAN": 0.37, "HSE06": 0.13, "DD-PBE0": -0.34, "HISS": -0.04, "HSE06, relaxed": 0.09}, {"member": "cell 1, site 127", "HSE06": 0.29, "DD-PBE0": -0.18, "HISS": 0.2, "HSE06, relaxed": 0.27}, {"member": "cell 1, site 96", "r²SCAN": 0.24, "HSE06": 0.04, "DD-PBE0": -0.53, "HSE06, relaxed": 0.02}, {"member": "cell 2, site 126", "r²SCAN": -0.4, "HSE06": -0.61, "DD-PBE0": -1.11, "HISS": -0.82}, {"member": "cell 2, site 149", "r²SCAN": 0.42, "HSE06": 0.27, "DD-PBE0": -0.2, "HISS": 0.09, "HSE06, relaxed": 0.25}, {"member": "cell 2, site 156", "r²SCAN": 0.56, "DD-PBE0": -0.2, "HISS": 0.01, "HSE06, relaxed": 0.33}, {"member": "cell 2, site 87", "r²SCAN": 0.15, "HSE06": -0.04, "DD-PBE0": -0.6, "HISS": -0.45}, {"member": "cell 3, site 101", "r²SCAN": 0.15, "HSE06": -0.08, "DD-PBE0": -0.62, "HISS": -0.41, "HSE06, relaxed": -0.11}, {"member": "cell 3, site 103", "r²SCAN": 1.19, "HSE06": 1.0, "HISS": 0.56, "HSE06, relaxed": 0.97}, {"member": "cell 3, site 167", "DD-PBE0": -0.04, "HISS": 0.22, "HSE06, relaxed": 0.38}, {"member": "cell 3, site 93", "r²SCAN": 1.07, "HSE06": 0.79, "DD-PBE0": 0.26, "HISS": 0.5, "HSE06, relaxed": 0.77}, {"member": "cell 4, site 103", "r²SCAN": 0.51, "HSE06": 0.34, "DD-PBE0": -0.13, "HISS": 0.15, "HSE06, relaxed": 0.31}, {"member": "cell 4, site 104", "r²SCAN": 0.82, "HSE06": 0.62, "DD-PBE0": 0.07, "HISS": 0.26, "HSE06, relaxed": 0.59}, {"member": "cell 4, site 160", "r²SCAN": 0.32, "DD-PBE0": -0.35, "HISS": -0.03, "HSE06, relaxed": 0.08}, {"member": "cell 4, site 161", "r²SCAN": 0.31, "HSE06": 0.01, "DD-PBE0": -0.66, "HISS": -0.56, "HSE06, relaxed": -0.02}, {"member": "cell 5, site 118", "r²SCAN": -0.29, "HSE06": -0.59, "DD-PBE0": -1.17, "HISS": -0.99, "HSE06, relaxed": -0.62}, {"member": "cell 5, site 133", "r²SCAN": 0.2, "HSE06": -0.1, "DD-PBE0": -0.68, "HISS": -0.55}, {"member": "cell 5, site 152", "r²SCAN": 0.17, "HSE06": 0.01, "DD-PBE0": -0.48, "HSE06, relaxed": -0.01}, {"member": "cell 5, site 164", "r²SCAN": 0.75, "HSE06": 0.55, "DD-PBE0": -0.01, "HISS": 0.14, "HSE06, relaxed": 0.53}, {"member": "cell 6, site 108", "r²SCAN": 0.69, "HSE06": 0.49, "DD-PBE0": -0.01, "HISS": 0.22}, {"member": "cell 6, site 112", "r²SCAN": 0.74, "HSE06": 0.59, "DD-PBE0": 0.07, "HISS": 0.32, "HSE06, relaxed": 0.58}, {"member": "cell 6, site 79", "r²SCAN": 0.23, "HSE06": 0.06, "DD-PBE0": -0.41, "HISS": -0.11, "HSE06, relaxed": 0.04}, {"member": "cell 6, site 94", "r²SCAN": 0.97, "HSE06": 0.78, "DD-PBE0": 0.23, "HSE06, relaxed": 0.76}, {"member": "cell 7, site 112", "r²SCAN": 0.58, "DD-PBE0": -0.11, "HISS": 0.27}, {"member": "cell 7, site 136", "r²SCAN": 0.32, "HSE06": 0.15, "DD-PBE0": -0.34, "HISS": 0.0, "HSE06, relaxed": 0.15}, {"member": "cell 7, site 140", "r²SCAN": 0.68, "HSE06": 0.44, "DD-PBE0": -0.07, "HISS": 0.26, "HSE06, relaxed": 0.45}, {"member": "cell 7, site 88", "HSE06": -0.01, "DD-PBE0": -0.51, "HSE06, relaxed": 0.0}, {"member": "cell 8, site 138", "note": "Its defect led to a lower form of the cell.", "HSE06": -0.05, "DD-PBE0": -0.6, "HSE06, relaxed": -0.07}, {"member": "cell 8, site 148", "r²SCAN": 0.31, "HSE06": 0.09, "HISS": 0.01, "HSE06, relaxed": 0.07}, {"member": "cell 8, site 160", "r²SCAN": 0.9, "HSE06": 0.72, "DD-PBE0": 0.27, "HISS": 0.65, "HSE06, relaxed": 0.7}, {"member": "cell 8, site 77", "HSE06": 0.26, "DD-PBE0": -0.31, "HISS": -0.06, "HSE06, relaxed": 0.24}]}, {"quantity": "the level (+1/−1) from the conduction edge with H⁻ alone at −1, in eV", "methods_and_checks": ["Plane-wave PAW DFT, in periodic amorphous cells of about 72 metal atoms that a learned potential quenched and r²SCAN relaxed. r²SCAN found the structures, and the hybrids are single points there. DD-PBE0 has 1/ε∞ of exact exchange, and HISS is a double range-separated hybrid. \"HSE06, relaxed\" is no single point, but has each structure converged again in HSE06. At each charge DFT relaxed starting structures about the site, and for a full shell that stayed there a learned potential proposed more. The lowest form at the site was taken, which needn't be the lowest in the cell. Where hops were searched, it then settled, step by step, into any lower minimum that it reaches with its electrons kept, either over less than 0.2 eV or, if that minimum is no hop away, by a way no higher than its lowest hop. Values are for the settled form unless they say otherwise. H was searched throughout one sphere, of radius 3.5 Å about an O, so its forms lie at different places. At +1 it's a hydroxyl. At −1 it was searched as H⁻ on metal, and separately as a hydroxyl beside two electrons that metals trap within 4.2 Å of the H, and a level takes the lower of those in each method unless it says otherwise. That second search mostly began by drawing two metals together as the O between them made way. It had no learned potential, hops or settling, so how fast its form arises is unknown, and charge 0 wasn't started from it. A formation energy has the Fermi level at the conduction edge, counts O from ½O₂ and H from ½H₂ at rest, and has Kumagai and Oba's correction for a charge's images. A level (q/q′) is the Fermi level at which those charges tie. Levels are counted from the same method's conduction edge in the perfect cell, with its atoms at rest, so a negative one is in the gap and a positive one in the band. A site that has no such form, as one that traps nothing, has no value. From each method's conduction edge, 29 levels lay on average 0.57 eV higher in r²SCAN than in the RPA with G₀W₀'s edge, and 0.40 higher in HSE06 (19 and 14% of G₀W₀'s gap). DD-PBE0's and HISS's differed from the RPA's by 2 and 5% of it (root mean squares), though their gaps are 17% wider. In a larger sample r²SCAN's offset from the RPA was about 60% greater in Ga₂O₃ than in In-rich films, and HSE06's 35% (from seven and eight levels), so both probably understate a fall in levels with Ga. Shallow forms may ionise in a larger cell, and are commonest in films with little Ga. We found no measured thermodynamic level or formation energy of this defect in an amorphous film, so those and their trends with composition are unchecked. r²SCAN and HSE06 make H a shallow donor in crystalline ZnO, In₂O₃ and β-Ga₂O₃, as H or muonium is observed to be, while DD-PBE0 and HISS put its (+1/−1) level 0.3 eV under β-Ga₂O₃'s conduction edge. In dense amorphous InGaZnO₄ each method makes the lowest H⁺ stabler than the lowest H⁻ up to the conduction edge, in all eight cells, and in HSE06 no neutral atom was stable at any of 58 sites, as measured carriers and muons imply. A hydroxyl beside two trapped electrons, which was searched after that check, is stabler than the cell's lowest H⁺ at the edge in one of them in DD-PBE0 and HISS, and in none in r²SCAN or HSE06. With no bar set, H⁻'s filled level there (at the 50 or so sites where it stood out from the valence band) was on average 27% shallower in HSE06 than a measured state that grows with H but may be OH's, and 3 to 6% deeper in HISS and DD-PBE0. Five of hydrogen's harmonic wavenumbers in crystalline ZnO and In₂O₃ were 5.3% from measured ones in r²SCAN (root mean square, with the stretches' anharmonicity taken out), which just misses our bar of 5%. HSE06's gap of amorphous InGaZnO₄ is 21% under measured ones, and DD-PBE0's and HISS's are 8 to 9% over."], "members": [{"member": "cell 1, site 101", "r²SCAN": 0.58, "HSE06": 0.4, "DD-PBE0": -0.13, "HISS": 0.06, "HSE06, relaxed": 0.38}, {"member": "cell 1, site 114", "r²SCAN": 0.41, "HSE06": 0.16, "DD-PBE0": -0.39, "HSE06, relaxed": 0.14}, {"member": "cell 1, site 127", "HSE06": 0.25, "DD-PBE0": -0.29, "HISS": -0.07, "HSE06, relaxed": 0.23}, {"member": "cell 1, site 96", "r²SCAN": 0.09, "HSE06": -0.13, "DD-PBE0": -0.67, "HISS": -0.48, "HSE06, relaxed": -0.16}, {"member": "cell 2, site 126", "HSE06": 0.28, "DD-PBE0": -0.22, "HISS": 0.05, "HSE06, relaxed": 0.26}, {"member": "cell 2, site 149", "r²SCAN": 0.39, "DD-PBE0": -0.32, "HISS": -0.09, "HSE06, relaxed": 0.19}, {"member": "cell 2, site 156", "r²SCAN": 0.39, "HSE06": 0.16, "DD-PBE0": -0.4, "HISS": -0.22, "HSE06, relaxed": 0.13}, {"member": "cell 2, site 87", "r²SCAN": 0.4, "HSE06": 0.19, "DD-PBE0": -0.35, "HISS": -0.18, "HSE06, relaxed": 0.17}, {"member": "cell 3, site 101", "r²SCAN": 0.33, "HSE06": 0.11, "DD-PBE0": -0.44, "HISS": -0.24, "HSE06, relaxed": 0.09}, {"member": "cell 3, site 103", "r²SCAN": 0.58, "HSE06": 0.35, "HISS": -0.06, "HSE06, relaxed": 0.32}, {"member": "cell 3, site 167", "r²SCAN": 1.09, "HSE06": 0.93, "DD-PBE0": 0.44, "HISS": 0.71, "HSE06, relaxed": 0.91}, {"member": "cell 3, site 93", "r²SCAN": 0.8, "HSE06": 0.59, "DD-PBE0": 0.05, "HISS": 0.25, "HSE06, relaxed": 0.56}, {"member": "cell 4, site 103", "r²SCAN": 0.59, "HSE06": 0.33, "DD-PBE0": -0.24, "HISS": -0.08, "HSE06, relaxed": 0.31}, {"member": "cell 4, site 104", "r²SCAN": 0.6, "HSE06": 0.35, "HISS": -0.04, "HSE06, relaxed": 0.33}, {"member": "cell 4, site 160", "r²SCAN": 0.54, "HSE06": 0.32, "DD-PBE0": -0.2, "HISS": 0.04, "HSE06, relaxed": 0.3}, {"member": "cell 4, site 161", "HSE06": 0.18, "DD-PBE0": -0.4, "HISS": -0.2, "HSE06, relaxed": 0.15}, {"member": "cell 5, site 118", "r²SCAN": 0.79, "HSE06": 0.59, "DD-PBE0": 0.08, "HISS": 0.35, "HSE06, relaxed": 0.56}, {"member": "cell 5, site 133", "r²SCAN": 0.33, "HSE06": 0.11, "DD-PBE0": -0.44, "HISS": -0.29, "HSE06, relaxed": 0.1}, {"member": "cell 5, site 152", "r²SCAN": 0.16, "HSE06": -0.05, "DD-PBE0": -0.57, "HISS": -0.39, "HSE06, relaxed": -0.07}, {"member": "cell 5, site 164", "r²SCAN": 0.44, "HSE06": 0.19, "DD-PBE0": -0.38, "HSE06, relaxed": 0.17}, {"member": "cell 6, site 108", "r²SCAN": 0.5, "HSE06": 0.28, "DD-PBE0": -0.23, "HISS": 0.0, "HSE06, relaxed": 0.26}, {"member": "cell 6, site 112", "r²SCAN": 0.49, "HSE06": 0.29, "DD-PBE0": -0.25, "HISS": -0.03, "HSE06, relaxed": 0.27}, {"member": "cell 6, site 79", "r²SCAN": 0.41, "HSE06": 0.17, "DD-PBE0": -0.38, "HISS": -0.2, "HSE06, relaxed": 0.15}, {"member": "cell 6, site 94", "r²SCAN": 0.53, "HSE06": 0.31, "DD-PBE0": -0.24, "HISS": -0.03, "HSE06, relaxed": 0.29}, {"member": "cell 7, site 112", "r²SCAN": 0.68, "DD-PBE0": -0.08}, {"member": "cell 7, site 136", "r²SCAN": 0.65, "HSE06": 0.42, "DD-PBE0": -0.14, "HISS": 0.03, "HSE06, relaxed": 0.4}, {"member": "cell 7, site 140", "r²SCAN": 0.52, "HSE06": 0.29, "DD-PBE0": -0.25, "HISS": -0.01, "HSE06, relaxed": 0.28}, {"member": "cell 7, site 88", "r²SCAN": 0.63, "HSE06": 0.39, "DD-PBE0": -0.15, "HISS": 0.05, "HSE06, relaxed": 0.38}, {"member": "cell 8, site 138", "note": "Its defect led to a lower form of the cell.", "r²SCAN": 0.22, "HSE06": 0.0, "DD-PBE0": -0.54, "HISS": -0.35, "HSE06, relaxed": -0.02}, {"member": "cell 8, site 148", "r²SCAN": 0.56, "HSE06": 0.3, "DD-PBE0": -0.25, "HISS": -0.01, "HSE06, relaxed": 0.28}, {"member": "cell 8, site 160", "r²SCAN": 0.69, "HSE06": 0.49, "DD-PBE0": -0.06, "HISS": 0.19}, {"member": "cell 8, site 77", "r²SCAN": 0.39, "HSE06": 0.16, "DD-PBE0": -0.41, "HISS": -0.22, "HSE06, relaxed": 0.13}]}, {"quantity": "the formation energy at charge −1 with H⁻ alone, in eV", "methods_and_checks": ["Plane-wave PAW DFT, in periodic amorphous cells of about 72 metal atoms that a learned potential quenched and r²SCAN relaxed. r²SCAN found the structures, and the hybrids are single points there. DD-PBE0 has 1/ε∞ of exact exchange, and HISS is a double range-separated hybrid. \"HSE06, relaxed\" is no single point, but has each structure converged again in HSE06. At each charge DFT relaxed starting structures about the site, and for a full shell that stayed there a learned potential proposed more. The lowest form at the site was taken, which needn't be the lowest in the cell. Where hops were searched, it then settled, step by step, into any lower minimum that it reaches with its electrons kept, either over less than 0.2 eV or, if that minimum is no hop away, by a way no higher than its lowest hop. Values are for the settled form unless they say otherwise. H was searched throughout one sphere, of radius 3.5 Å about an O, so its forms lie at different places. At +1 it's a hydroxyl. At −1 it was searched as H⁻ on metal, and separately as a hydroxyl beside two electrons that metals trap within 4.2 Å of the H, and a level takes the lower of those in each method unless it says otherwise. That second search mostly began by drawing two metals together as the O between them made way. It had no learned potential, hops or settling, so how fast its form arises is unknown, and charge 0 wasn't started from it. A formation energy has the Fermi level at the conduction edge, counts O from ½O₂ and H from ½H₂ at rest, and has Kumagai and Oba's correction for a charge's images. A level (q/q′) is the Fermi level at which those charges tie. Levels are counted from the same method's conduction edge in the perfect cell, with its atoms at rest, so a negative one is in the gap and a positive one in the band. A site that has no such form, as one that traps nothing, has no value. From each method's conduction edge, 29 levels lay on average 0.57 eV higher in r²SCAN than in the RPA with G₀W₀'s edge, and 0.40 higher in HSE06 (19 and 14% of G₀W₀'s gap). DD-PBE0's and HISS's differed from the RPA's by 2 and 5% of it (root mean squares), though their gaps are 17% wider. In a larger sample r²SCAN's offset from the RPA was about 60% greater in Ga₂O₃ than in In-rich films, and HSE06's 35% (from seven and eight levels), so both probably understate a fall in levels with Ga. Shallow forms may ionise in a larger cell, and are commonest in films with little Ga. We found no measured thermodynamic level or formation energy of this defect in an amorphous film, so those and their trends with composition are unchecked. r²SCAN and HSE06 make H a shallow donor in crystalline ZnO, In₂O₃ and β-Ga₂O₃, as H or muonium is observed to be, while DD-PBE0 and HISS put its (+1/−1) level 0.3 eV under β-Ga₂O₃'s conduction edge. In dense amorphous InGaZnO₄ each method makes the lowest H⁺ stabler than the lowest H⁻ up to the conduction edge, in all eight cells, and in HSE06 no neutral atom was stable at any of 58 sites, as measured carriers and muons imply. A hydroxyl beside two trapped electrons, which was searched after that check, is stabler than the cell's lowest H⁺ at the edge in one of them in DD-PBE0 and HISS, and in none in r²SCAN or HSE06. With no bar set, H⁻'s filled level there (at the 50 or so sites where it stood out from the valence band) was on average 27% shallower in HSE06 than a measured state that grows with H but may be OH's, and 3 to 6% deeper in HISS and DD-PBE0. Five of hydrogen's harmonic wavenumbers in crystalline ZnO and In₂O₃ were 5.3% from measured ones in r²SCAN (root mean square, with the stretches' anharmonicity taken out), which just misses our bar of 5%. HSE06's gap of amorphous InGaZnO₄ is 21% under measured ones, and DD-PBE0's and HISS's are 8 to 9% over."], "members": [{"member": "cell 1, site 101", "note": "Its own metals are Ga2.", "r²SCAN": 1.09, "HSE06": 0.95, "DD-PBE0": 0.39, "HISS": 0.53, "HSE06, relaxed": 0.93}, {"member": "cell 1, site 114", "note": "Its own metals are Ga.", "r²SCAN": 0.6, "HSE06": 0.39, "DD-PBE0": -0.15, "HISS": 0.06}, {"member": "cell 1, site 127", "note": "Its own metals are GaZn.", "HSE06": 0.48, "DD-PBE0": -0.06}, {"member": "cell 1, site 96", "note": "Its own metals are GaZn.", "r²SCAN": 0.24, "HSE06": 0.04, "DD-PBE0": -0.53, "HSE06, relaxed": 0.02}, {"member": "cell 2, site 126", "note": "Its own metals are Zn3.", "r²SCAN": 0.17, "HSE06": 0.07, "DD-PBE0": -0.4, "HISS": -0.01, "HSE06, relaxed": 0.04}, {"member": "cell 2, site 149", "note": "Its own metals are Ga2.", "r²SCAN": 0.66, "HSE06": 0.54, "DD-PBE0": 0.04, "HSE06, relaxed": 0.52}, {"member": "cell 2, site 156", "note": "Its own metals are Ga2.", "r²SCAN": 0.56, "DD-PBE0": -0.2, "HISS": 0.01, "HSE06, relaxed": 0.33}, {"member": "cell 2, site 87", "note": "Its own metals are Zn2.", "r²SCAN": 0.15, "HSE06": -0.04, "DD-PBE0": -0.6, "HISS": -0.45, "HSE06, relaxed": -0.06}, {"member": "cell 3, site 101", "note": "Its own metals are Ga2.", "HSE06": 0.24, "DD-PBE0": -0.32, "HISS": -0.13, "HSE06, relaxed": 0.22}, {"member": "cell 3, site 103", "note": "Its own metals are Ga.", "r²SCAN": 1.19, "HSE06": 1.0, "HISS": 0.56, "HSE06, relaxed": 0.97}, {"member": "cell 3, site 167", "note": "Its own metals are GaZn.", "r²SCAN": 1.37, "HSE06": 1.23, "DD-PBE0": 0.69, "HISS": 0.94, "HSE06, relaxed": 1.2}, {"member": "cell 3, site 93", "note": "Its own metals are GaZn.", "r²SCAN": 1.16, "HSE06": 0.98, "DD-PBE0": 0.42, "HISS": 0.6, "HSE06, relaxed": 0.94}, {"member": "cell 4, site 103", "note": "Its own metals are Ga.", "r²SCAN": 0.81, "HSE06": 0.59, "DD-PBE0": 0.03, "HISS": 0.23, "HSE06, relaxed": 0.56}, {"member": "cell 4, site 104", "note": "Its own metals are Ga.", "r²SCAN": 0.82, "HSE06": 0.62, "DD-PBE0": 0.07, "HISS": 0.26, "HSE06, relaxed": 0.59}, {"member": "cell 4, site 160", "note": "Its own metals are GaZn.", "r²SCAN": 0.57, "HSE06": 0.41, "DD-PBE0": -0.09, "HISS": 0.2, "HSE06, relaxed": 0.39}, {"member": "cell 4, site 161", "note": "Its own metals are GaZn.", "r²SCAN": 0.31, "HSE06": 0.01, "DD-PBE0": -0.66, "HISS": -0.56, "HSE06, relaxed": -0.02}, {"member": "cell 5, site 118", "note": "Its own metals are Ga.", "r²SCAN": 1.2, "HSE06": 1.06, "DD-PBE0": 0.54, "HISS": 0.8, "HSE06, relaxed": 1.03}, {"member": "cell 5, site 133", "note": "Its own metals are Ga.", "r²SCAN": 0.2, "HSE06": 0.02, "DD-PBE0": -0.53, "HISS": -0.28, "HSE06, relaxed": 0.0}, {"member": "cell 5, site 152", "note": "Its own metals are Ga.", "r²SCAN": 0.17, "HSE06": 0.01, "DD-PBE0": -0.48, "HSE06, relaxed": -0.01}, {"member": "cell 5, site 164", "note": "Its own metals are Ga2.", "r²SCAN": 0.8, "HSE06": 0.58, "DD-PBE0": -0.01, "HISS": 0.14, "HSE06, relaxed": 0.56}, {"member": "cell 6, site 108", "note": "Its own metals are GaZn.", "r²SCAN": 0.69, "HSE06": 0.49, "DD-PBE0": -0.01, "HISS": 0.22}, {"member": "cell 6, site 112", "note": "Its own metals are GaZn.", "r²SCAN": 0.74, "HSE06": 0.59, "DD-PBE0": 0.07, "HISS": 0.32, "HSE06, relaxed": 0.58}, {"member": "cell 6, site 79", "note": "Its own metals are GaZn.", "r²SCAN": 0.84, "HSE06": 0.65, "DD-PBE0": 0.1, "HISS": 0.29, "HSE06, relaxed": 0.63}, {"member": "cell 6, site 94", "note": "Its own metals are Ga.", "r²SCAN": 0.97, "HSE06": 0.78, "DD-PBE0": 0.23, "HSE06, relaxed": 0.76}, {"member": "cell 7, site 112", "note": "Its own metals are GaZn.", "r²SCAN": 1.08, "HSE06": 0.9, "DD-PBE0": 0.35, "HISS": 0.54, "HSE06, relaxed": 0.91}, {"member": "cell 7, site 136", "note": "Its own metals are GaZn.", "r²SCAN": 0.73, "HSE06": 0.49, "DD-PBE0": -0.11, "HISS": 0.03, "HSE06, relaxed": 0.5}, {"member": "cell 7, site 140", "note": "Its own metals are Ga.", "r²SCAN": 0.8, "DD-PBE0": 0.09, "HISS": 0.38, "HSE06, relaxed": 0.65}, {"member": "cell 7, site 88", "note": "Its own metals are Ga.", "r²SCAN": 0.57, "HSE06": 0.35, "DD-PBE0": -0.24, "HISS": -0.09}, {"member": "cell 8, site 138", "note": "Its own metals are Zn2. Its defect led to a lower form of the cell.", "r²SCAN": 0.25, "HSE06": 0.05, "DD-PBE0": -0.51, "HISS": -0.33, "HSE06, relaxed": 0.03}, {"member": "cell 8, site 148", "note": "Its own metals are GaZn.", "r²SCAN": 0.63, "HSE06": 0.39, "DD-PBE0": -0.17, "HISS": 0.06, "HSE06, relaxed": 0.38}, {"member": "cell 8, site 160", "note": "Its own metals are GaZn.", "r²SCAN": 1.19, "HSE06": 1.01, "DD-PBE0": 0.49, "HISS": 0.83, "HSE06, relaxed": 1.0}, {"member": "cell 8, site 77", "note": "Its own metals are Zn2.", "HSE06": 0.26, "DD-PBE0": -0.31, "HISS": -0.06, "HSE06, relaxed": 0.24}]}, {"quantity": "the energy at charge −1 of the hydroxyl beside trapped electrons, over H⁻'s, in eV", "methods_and_checks": ["Plane-wave PAW DFT, in periodic amorphous cells of about 72 metal atoms that a learned potential quenched and r²SCAN relaxed. r²SCAN found the structures, and the hybrids are single points there. DD-PBE0 has 1/ε∞ of exact exchange, and HISS is a double range-separated hybrid. \"HSE06, relaxed\" is no single point, but has each structure converged again in HSE06. At each charge DFT relaxed starting structures about the site, and for a full shell that stayed there a learned potential proposed more. The lowest form at the site was taken, which needn't be the lowest in the cell. Where hops were searched, it then settled, step by step, into any lower minimum that it reaches with its electrons kept, either over less than 0.2 eV or, if that minimum is no hop away, by a way no higher than its lowest hop. Values are for the settled form unless they say otherwise. H was searched throughout one sphere, of radius 3.5 Å about an O, so its forms lie at different places. At +1 it's a hydroxyl. At −1 it was searched as H⁻ on metal, and separately as a hydroxyl beside two electrons that metals trap within 4.2 Å of the H, and a level takes the lower of those in each method unless it says otherwise. That second search mostly began by drawing two metals together as the O between them made way. It had no learned potential, hops or settling, so how fast its form arises is unknown, and charge 0 wasn't started from it. A formation energy has the Fermi level at the conduction edge, counts O from ½O₂ and H from ½H₂ at rest, and has Kumagai and Oba's correction for a charge's images. A level (q/q′) is the Fermi level at which those charges tie. Levels are counted from the same method's conduction edge in the perfect cell, with its atoms at rest, so a negative one is in the gap and a positive one in the band. A site that has no such form, as one that traps nothing, has no value. From each method's conduction edge, 29 levels lay on average 0.57 eV higher in r²SCAN than in the RPA with G₀W₀'s edge, and 0.40 higher in HSE06 (19 and 14% of G₀W₀'s gap). DD-PBE0's and HISS's differed from the RPA's by 2 and 5% of it (root mean squares), though their gaps are 17% wider. In a larger sample r²SCAN's offset from the RPA was about 60% greater in Ga₂O₃ than in In-rich films, and HSE06's 35% (from seven and eight levels), so both probably understate a fall in levels with Ga. Shallow forms may ionise in a larger cell, and are commonest in films with little Ga. We found no measured thermodynamic level or formation energy of this defect in an amorphous film, so those and their trends with composition are unchecked. r²SCAN and HSE06 make H a shallow donor in crystalline ZnO, In₂O₃ and β-Ga₂O₃, as H or muonium is observed to be, while DD-PBE0 and HISS put its (+1/−1) level 0.3 eV under β-Ga₂O₃'s conduction edge. In dense amorphous InGaZnO₄ each method makes the lowest H⁺ stabler than the lowest H⁻ up to the conduction edge, in all eight cells, and in HSE06 no neutral atom was stable at any of 58 sites, as measured carriers and muons imply. A hydroxyl beside two trapped electrons, which was searched after that check, is stabler than the cell's lowest H⁺ at the edge in one of them in DD-PBE0 and HISS, and in none in r²SCAN or HSE06. With no bar set, H⁻'s filled level there (at the 50 or so sites where it stood out from the valence band) was on average 27% shallower in HSE06 than a measured state that grows with H but may be OH's, and 3 to 6% deeper in HISS and DD-PBE0. Five of hydrogen's harmonic wavenumbers in crystalline ZnO and In₂O₃ were 5.3% from measured ones in r²SCAN (root mean square, with the stretches' anharmonicity taken out), which just misses our bar of 5%. HSE06's gap of amorphous InGaZnO₄ is 21% under measured ones, and DD-PBE0's and HISS's are 8 to 9% over."], "members": [{"member": "cell 1, site 101", "r²SCAN": -0.42, "HSE06": -0.5, "DD-PBE0": -0.41, "HISS": -0.2, "HSE06, relaxed": -0.5}, {"member": "cell 1, site 114", "r²SCAN": -0.23, "HSE06": -0.26, "DD-PBE0": -0.2, "HISS": -0.1, "HSE06, relaxed": -0.27}, {"member": "cell 1, site 127", "r²SCAN": -0.17, "HSE06": -0.19, "HISS": -0.01, "HSE06, relaxed": -0.19}, {"member": "cell 1, site 96", "r²SCAN": 0.17, "HSE06": 0.13, "DD-PBE0": 0.18, "HISS": 0.25, "HSE06, relaxed": 0.13}, {"member": "cell 2, site 126", "r²SCAN": -0.58, "HSE06": -0.67, "DD-PBE0": -0.71, "HISS": -0.82, "HSE06, relaxed": -0.68}, {"member": "cell 2, site 149", "r²SCAN": -0.24, "HSE06": -0.27, "DD-PBE0": -0.25, "HISS": -0.27, "HSE06, relaxed": -0.27}, {"member": "cell 2, site 156", "r²SCAN": 0.13, "HSE06": 0.07, "DD-PBE0": 0.1, "HISS": 0.13, "HSE06, relaxed": 0.07}, {"member": "cell 2, site 87", "r²SCAN": -0.01, "HSE06": 0.08, "DD-PBE0": 0.22, "HISS": 0.49}, {"member": "cell 3, site 101", "r²SCAN": -0.28, "HSE06": -0.32, "DD-PBE0": -0.31, "HISS": -0.27, "HSE06, relaxed": -0.33}, {"member": "cell 3, site 103", "r²SCAN": 0.16, "HSE06": 0.18, "DD-PBE0": 0.29, "HISS": 0.49, "HSE06, relaxed": 0.18}, {"member": "cell 3, site 167", "r²SCAN": -0.73, "HSE06": -0.8, "DD-PBE0": -0.73, "HISS": -0.72, "HSE06, relaxed": -0.82}, {"member": "cell 3, site 93", "r²SCAN": -0.09, "HSE06": -0.19, "DD-PBE0": -0.16, "HISS": -0.1, "HSE06, relaxed": -0.16}, {"member": "cell 4, site 103", "r²SCAN": -0.29, "HSE06": -0.25, "DD-PBE0": -0.16, "HISS": -0.08, "HSE06, relaxed": -0.25}, {"member": "cell 4, site 104", "r²SCAN": 0.1, "HSE06": 0.04, "DD-PBE0": 0.07, "HISS": 0.14, "HSE06, relaxed": 0.01}, {"member": "cell 4, site 160", "r²SCAN": -0.25, "HSE06": -0.3, "DD-PBE0": -0.26, "HISS": -0.23, "HSE06, relaxed": -0.31}, {"member": "cell 4, site 161", "note": "Its trapped form is shallow in r²SCAN.", "r²SCAN": 0.34, "DD-PBE0": 0.58, "HISS": 0.68, "HSE06, relaxed": 0.41}, {"member": "cell 5, site 118", "r²SCAN": -1.49, "HSE06": -1.65, "DD-PBE0": -1.71, "HISS": -1.79, "HSE06, relaxed": -1.65}, {"member": "cell 5, site 133", "r²SCAN": 0.0, "DD-PBE0": -0.15, "HISS": -0.27}, {"member": "cell 5, site 152", "r²SCAN": 0.3, "HSE06": 0.29, "DD-PBE0": 0.24, "HISS": 0.19}, {"member": "cell 5, site 164", "r²SCAN": -0.05, "HSE06": -0.03, "DD-PBE0": 0.04, "HISS": 0.15, "HSE06, relaxed": -0.03}, {"member": "cell 6, site 108", "note": "Its trapped form is shallow in r²SCAN.", "r²SCAN": 0.42, "HSE06": 0.37, "DD-PBE0": 0.35, "HISS": 0.37, "HSE06, relaxed": 0.37}, {"member": "cell 6, site 112", "r²SCAN": 0.17, "HSE06": 0.15, "HISS": 0.33, "HSE06, relaxed": 0.15}, {"member": "cell 6, site 79", "r²SCAN": -0.62, "HSE06": -0.59, "DD-PBE0": -0.51, "HISS": -0.4, "HSE06, relaxed": -0.59}, {"member": "cell 6, site 94", "r²SCAN": 0.13, "HSE06": 0.1, "DD-PBE0": 0.16, "HISS": 0.26, "HSE06, relaxed": 0.11}, {"member": "cell 7, site 112", "r²SCAN": -0.5, "HSE06": -0.55, "HISS": -0.28, "HSE06, relaxed": -0.55}, {"member": "cell 7, site 136", "r²SCAN": -0.41, "HSE06": -0.35, "DD-PBE0": -0.23, "HISS": -0.03, "HSE06, relaxed": -0.35}, {"member": "cell 7, site 140", "HSE06": -0.2, "DD-PBE0": -0.16, "HSE06, relaxed": -0.2}, {"member": "cell 7, site 88", "DD-PBE0": -0.27}, {"member": "cell 8, site 138", "note": "Its defect led to a lower form of the cell.", "r²SCAN": -0.04, "HSE06": -0.09, "DD-PBE0": -0.09, "HISS": -0.1, "HSE06, relaxed": -0.09}, {"member": "cell 8, site 148", "r²SCAN": -0.32, "HSE06": -0.3, "DD-PBE0": -0.19, "HISS": -0.05, "HSE06, relaxed": -0.3}, {"member": "cell 8, site 160", "r²SCAN": -0.29, "HSE06": -0.29, "DD-PBE0": -0.22, "HISS": -0.18, "HSE06, relaxed": -0.29}, {"member": "cell 8, site 77", "r²SCAN": 0.16, "HSE06": 0.2, "DD-PBE0": 0.34, "HISS": 0.51, "HSE06, relaxed": 0.2}]}, {"quantity": "the barrier of the lowest hop found at charge +1 (the proton moves to another O), in eV", "methods_and_checks": ["Plane-wave PAW DFT, in periodic amorphous cells of about 72 metal atoms that a learned potential quenched and r²SCAN relaxed. r²SCAN found the structures, and the hybrids are single points there. DD-PBE0 has 1/ε∞ of exact exchange, and HISS is a double range-separated hybrid. \"HSE06, relaxed\" is no single point, but has each structure converged again in HSE06. At each charge DFT relaxed starting structures about the site, and for a full shell that stayed there a learned potential proposed more. The lowest form at the site was taken, which needn't be the lowest in the cell. Where hops were searched, it then settled, step by step, into any lower minimum that it reaches with its electrons kept, either over less than 0.2 eV or, if that minimum is no hop away, by a way no higher than its lowest hop. Values are for the settled form unless they say otherwise. H was searched throughout one sphere, of radius 3.5 Å about an O, so its forms lie at different places. At +1 it's a hydroxyl. At −1 it was searched as H⁻ on metal, and separately as a hydroxyl beside two electrons that metals trap within 4.2 Å of the H, and a level takes the lower of those in each method unless it says otherwise. That second search mostly began by drawing two metals together as the O between them made way. It had no learned potential, hops or settling, so how fast its form arises is unknown, and charge 0 wasn't started from it. A hop moves an O or H by over 1.5 Å to another site, or changes what an H is bonded to. It keeps any trapped electrons at every minimum and saddle on its way, and in r²SCAN has a barrier back of at least 0.15 eV. Its barrier is r²SCAN's highest saddle over the start, with no zero-point energy or correction for images. Where it has several, those within 0.1 eV of that one were tested too, and some lower ones, as where its prefactor is large. Its rate adds the waiting time over any of them that lengthens the wait by a quarter or more in some method. An untested one may still be the slowest. A rate is along that one way, and counts no time in any minimum but the start. A hop's end may fall further. A single hop may be undone, so these aren't the activation energies of diffusion. A hop is a site's lowest of its sort in r²SCAN, even where the defect would sooner ionise. A site has no value where none of that sort was converged, and may have none where its search suggests a lower one, so those that have one needn't be typical. Nor has it one in a method in which the hop is shallow, with a filled level at its start or a counted saddle over the conduction edge or within 0.3 eV of it. Against the RPA at the same structures, 36 barriers of defects with H were on average 12% lower in r²SCAN, and 7 to 8% in HSE06 and DD-PBE0, while HISS's scattered by 12%. For 24 of bare vacancies, the root mean square difference was 5% in HSE06 and DD-PBE0, 10% in r²SCAN and 14% in HISS. Converged again in cells eight times as large, in r²SCAN at the lower cutoff, 61 barriers moved by 0.10 eV (root mean square; 12% of their mean), and most where the defect rearranges the film widely. Nine more had saddles whose filled level lay over r²SCAN's conduction edge or within 0.3 eV of it, and at least four of those ionised. Even with their electrons kept at the defect, the nine fell by 25% on average (17% in HSE06 at those structures), and two by over 75%. We found no measurement of single hops in a film, or of H⁻'s, so only H⁺'s long-range diffusion was tested. For H⁺ in crystalline In₂O₃, HSE06's diffusivity at 450 °C was 6 times the measured one, within our bar of 30 times, but its activation energy was 44% (0.21 eV) too high, which misses our bar of 25%. In amorphous InGaZnO₄, HSE06's diffusivity (a geometric mean of eight cells) was off from four measured ones by a factor of 12 (from the logarithms' root mean square), within the bar of 30, being about 12 times too low at 100 °C and 19 times too high at 400. Its activation energy was 54% (0.44 eV) over the slope through those four, which misses the bar of 25%, and the other methods' were 46 to 68% over. The search was widened after the first comparison, in which HSE06 had a factor of 14 and 61%. The four are from one study, by way of a later paper's figure, of films rich in H whose ratio we took to be 1:1:1, and don't lie on one line: deuterium's slope up to 200 °C is 0.89 eV, and H's from 300 °C is 1.29. In crystalline ZnO, where we set no bar as measured slopes disagree, HSE06's diffusivity at 300 °C was about 85 times two measured ones, which traps may lower. Models of films' anneals and transistors' drift that were built on like calculations have missed their tests against measurements."], "members": [{"member": "cell 1, site 101", "note": "Its own metals are GaZn.", "r²SCAN": 0.71, "HSE06": 0.81, "DD-PBE0": 0.93, "HISS": 1.1, "HSE06, relaxed": 0.81}, {"member": "cell 1, site 114", "note": "Its own metals are GaZn.", "r²SCAN": 0.28, "HSE06": 0.23, "HISS": 0.22}, {"member": "cell 1, site 127", "note": "Its own metals are GaZn2.", "r²SCAN": 0.54, "HSE06": 0.57, "DD-PBE0": 0.61, "HISS": 0.67, "HSE06, relaxed": 0.57}, {"member": "cell 1, site 96", "note": "Its own metals are Ga2.", "r²SCAN": 0.28, "HSE06": 0.31, "DD-PBE0": 0.33}, {"member": "cell 2, site 126", "note": "Its own metals are Zn3.", "r²SCAN": 0.93, "HSE06": 0.94, "DD-PBE0": 0.95, "HISS": 1.0, "HSE06, relaxed": 0.93}, {"member": "cell 2, site 149", "note": "Its own metals are Ga2.", "r²SCAN": 0.24, "HSE06": 0.27, "DD-PBE0": 0.27, "HISS": 0.27, "HSE06, relaxed": 0.27}, {"member": "cell 2, site 156", "note": "Its own metals are GaZn2.", "r²SCAN": 0.75, "HSE06": 0.81, "DD-PBE0": 0.85, "HISS": 0.99, "HSE06, relaxed": 0.81}, {"member": "cell 2, site 87", "note": "Its own metals are Ga2.", "r²SCAN": 0.81, "HSE06": 0.81, "DD-PBE0": 0.83, "HISS": 0.84, "HSE06, relaxed": 0.81}, {"member": "cell 3, site 101", "note": "Its own metals are Ga2.", "r²SCAN": 0.4, "HSE06": 0.42}, {"member": "cell 3, site 103", "note": "Its own metals are Ga2.", "r²SCAN": 0.26, "HSE06": 0.28, "DD-PBE0": 0.3, "HISS": 0.31, "HSE06, relaxed": 0.27}, {"member": "cell 3, site 167", "note": "Its own metals are GaZn.", "r²SCAN": 0.85, "HSE06": 0.96, "DD-PBE0": 1.02, "HISS": 1.12, "HSE06, relaxed": 0.96}, {"member": "cell 3, site 93", "note": "Its own metals are GaZn2.", "r²SCAN": 0.28, "HSE06": 0.28, "DD-PBE0": 0.31, "HISS": 0.33, "HSE06, relaxed": 0.28}, {"member": "cell 4, site 103", "note": "Its own metals are Ga2.", "r²SCAN": 1.07, "HSE06": 1.12, "DD-PBE0": 1.17, "HISS": 1.26, "HSE06, relaxed": 1.12}, {"member": "cell 4, site 104", "note": "Its own metals are Ga2.", "r²SCAN": 0.61, "HSE06": 0.52, "DD-PBE0": 0.44, "HISS": 0.37, "HSE06, relaxed": 0.53}, {"member": "cell 4, site 160", "note": "Its own metals are Ga2.", "r²SCAN": 0.65, "HSE06": 0.68, "DD-PBE0": 0.71, "HISS": 0.72, "HSE06, relaxed": 0.65}, {"member": "cell 4, site 161", "note": "Its own metals are Zn2.", "r²SCAN": 0.93, "HSE06": 0.93, "DD-PBE0": 0.97, "HISS": 1.02, "HSE06, relaxed": 0.95}, {"member": "cell 5, site 118", "note": "Its own metals are GaZn.", "DD-PBE0": 0.39, "HISS": 0.41}, {"member": "cell 5, site 152", "note": "Its own metals are GaZn2.", "r²SCAN": 0.34, "HSE06": 0.33, "DD-PBE0": 0.39, "HSE06, relaxed": 0.33}, {"member": "cell 5, site 164", "note": "Its own metals are Ga2.", "r²SCAN": 0.92, "HSE06": 0.95, "DD-PBE0": 1.0, "HISS": 1.13, "HSE06, relaxed": 0.95}, {"member": "cell 6, site 108", "note": "Its own metals are GaZn.", "r²SCAN": 0.65, "HSE06": 0.7, "DD-PBE0": 0.73, "HISS": 0.77, "HSE06, relaxed": 0.7}, {"member": "cell 6, site 112", "note": "Its own metals are GaZn.", "r²SCAN": 0.76, "HSE06": 0.8, "DD-PBE0": 0.8, "HISS": 0.83, "HSE06, relaxed": 0.8}, {"member": "cell 6, site 79", "note": "Its own metals are GaZn2.", "r²SCAN": 0.67, "HSE06": 0.7, "DD-PBE0": 0.75, "HISS": 0.81, "HSE06, relaxed": 0.7}, {"member": "cell 6, site 94", "note": "Its own metals are Ga2.", "r²SCAN": 0.58, "HSE06": 0.6, "DD-PBE0": 0.63, "HISS": 0.67, "HSE06, relaxed": 0.6}, {"member": "cell 7, site 112", "note": "Its own metals are GaZn2.", "HSE06": 0.52, "DD-PBE0": 0.6, "HISS": 0.71, "HSE06, relaxed": 0.53}, {"member": "cell 7, site 136", "note": "Its own metals are GaZn2.", "r²SCAN": 0.58, "HSE06": 0.61, "DD-PBE0": 0.61, "HISS": 0.58, "HSE06, relaxed": 0.62}, {"member": "cell 7, site 140", "note": "Its own metals are Ga2.", "r²SCAN": 0.4, "HSE06": 0.39, "DD-PBE0": 0.4, "HISS": 0.41, "HSE06, relaxed": 0.4}, {"member": "cell 7, site 88", "note": "Its own metals are GaZn.", "r²SCAN": 1.92, "HSE06": 2.0, "DD-PBE0": 2.08, "HISS": 2.22, "HSE06, relaxed": 1.99}, {"member": "cell 8, site 138", "note": "Its own metals are GaZn. Its defect led to a lower form of the cell.", "r²SCAN": 0.49, "HSE06": 0.53, "DD-PBE0": 0.6, "HISS": 0.7, "HSE06, relaxed": 0.53}, {"member": "cell 8, site 148", "note": "Its own metals are GaZn.", "r²SCAN": 1.01, "HSE06": 1.06, "DD-PBE0": 1.11, "HISS": 1.23, "HSE06, relaxed": 1.06}, {"member": "cell 8, site 160", "note": "Its own metals are Ga2.", "HSE06": 0.53, "DD-PBE0": 0.53, "HISS": 0.55, "HSE06, relaxed": 0.54}, {"member": "cell 8, site 77", "note": "Its own metals are GaZn.", "r²SCAN": 0.5, "HSE06": 0.49, "DD-PBE0": 0.48, "HISS": 0.45, "HSE06, relaxed": 0.49}]}, {"quantity": "the barrier of the lowest hop found at charge −1 (H moves among the metals), in eV", "methods_and_checks": ["Plane-wave PAW DFT, in periodic amorphous cells of about 72 metal atoms that a learned potential quenched and r²SCAN relaxed. r²SCAN found the structures, and the hybrids are single points there. DD-PBE0 has 1/ε∞ of exact exchange, and HISS is a double range-separated hybrid. \"HSE06, relaxed\" is no single point, but has each structure converged again in HSE06. At each charge DFT relaxed starting structures about the site, and for a full shell that stayed there a learned potential proposed more. The lowest form at the site was taken, which needn't be the lowest in the cell. Where hops were searched, it then settled, step by step, into any lower minimum that it reaches with its electrons kept, either over less than 0.2 eV or, if that minimum is no hop away, by a way no higher than its lowest hop. Values are for the settled form unless they say otherwise. H was searched throughout one sphere, of radius 3.5 Å about an O, so its forms lie at different places. At +1 it's a hydroxyl. At −1 it was searched as H⁻ on metal, and separately as a hydroxyl beside two electrons that metals trap within 4.2 Å of the H, and a level takes the lower of those in each method unless it says otherwise. That second search mostly began by drawing two metals together as the O between them made way. It had no learned potential, hops or settling, so how fast its form arises is unknown, and charge 0 wasn't started from it. A hop moves an O or H by over 1.5 Å to another site, or changes what an H is bonded to. It keeps any trapped electrons at every minimum and saddle on its way, and in r²SCAN has a barrier back of at least 0.15 eV. Its barrier is r²SCAN's highest saddle over the start, with no zero-point energy or correction for images. Where it has several, those within 0.1 eV of that one were tested too, and some lower ones, as where its prefactor is large. Its rate adds the waiting time over any of them that lengthens the wait by a quarter or more in some method. An untested one may still be the slowest. A rate is along that one way, and counts no time in any minimum but the start. A hop's end may fall further. A single hop may be undone, so these aren't the activation energies of diffusion. A hop is a site's lowest of its sort in r²SCAN, even where the defect would sooner ionise. A site has no value where none of that sort was converged, and may have none where its search suggests a lower one, so those that have one needn't be typical. Nor has it one in a method in which the hop is shallow, with a filled level at its start or a counted saddle over the conduction edge or within 0.3 eV of it. Against the RPA at the same structures, 36 barriers of defects with H were on average 12% lower in r²SCAN, and 7 to 8% in HSE06 and DD-PBE0, while HISS's scattered by 12%. For 24 of bare vacancies, the root mean square difference was 5% in HSE06 and DD-PBE0, 10% in r²SCAN and 14% in HISS. Converged again in cells eight times as large, in r²SCAN at the lower cutoff, 61 barriers moved by 0.10 eV (root mean square; 12% of their mean), and most where the defect rearranges the film widely. Nine more had saddles whose filled level lay over r²SCAN's conduction edge or within 0.3 eV of it, and at least four of those ionised. Even with their electrons kept at the defect, the nine fell by 25% on average (17% in HSE06 at those structures), and two by over 75%. We found no measurement of single hops in a film, or of H⁻'s, so only H⁺'s long-range diffusion was tested. For H⁺ in crystalline In₂O₃, HSE06's diffusivity at 450 °C was 6 times the measured one, within our bar of 30 times, but its activation energy was 44% (0.21 eV) too high, which misses our bar of 25%. In amorphous InGaZnO₄, HSE06's diffusivity (a geometric mean of eight cells) was off from four measured ones by a factor of 12 (from the logarithms' root mean square), within the bar of 30, being about 12 times too low at 100 °C and 19 times too high at 400. Its activation energy was 54% (0.44 eV) over the slope through those four, which misses the bar of 25%, and the other methods' were 46 to 68% over. The search was widened after the first comparison, in which HSE06 had a factor of 14 and 61%. The four are from one study, by way of a later paper's figure, of films rich in H whose ratio we took to be 1:1:1, and don't lie on one line: deuterium's slope up to 200 °C is 0.89 eV, and H's from 300 °C is 1.29. In crystalline ZnO, where we set no bar as measured slopes disagree, HSE06's diffusivity at 300 °C was about 85 times two measured ones, which traps may lower. Models of films' anneals and transistors' drift that were built on like calculations have missed their tests against measurements."], "members": [{"member": "cell 1, site 101", "note": "Its own metals are Ga2.", "r²SCAN": 0.62, "HSE06": 0.62, "DD-PBE0": 0.68, "HISS": 0.89, "HSE06, relaxed": 0.62}, {"member": "cell 1, site 114", "note": "Its own metals are Ga.", "r²SCAN": 0.68, "HSE06": 0.69, "DD-PBE0": 0.7, "HISS": 0.78, "HSE06, relaxed": 0.7}, {"member": "cell 1, site 127", "note": "Its own metals are GaZn.", "r²SCAN": 1.05, "HSE06": 1.04, "DD-PBE0": 1.07, "HISS": 1.13, "HSE06, relaxed": 1.04}, {"member": "cell 1, site 96", "note": "Its own metals are GaZn.", "r²SCAN": 1.7, "HSE06": 1.71, "DD-PBE0": 1.73, "HISS": 1.78, "HSE06, relaxed": 1.71}, {"member": "cell 2, site 149", "note": "Its own metals are Ga2.", "r²SCAN": 1.13, "HSE06": 1.07, "DD-PBE0": 1.01, "HISS": 0.94, "HSE06, relaxed": 1.06}, {"member": "cell 2, site 156", "note": "Its own metals are Ga2.", "r²SCAN": 1.35, "HSE06": 1.34, "DD-PBE0": 1.33, "HISS": 1.29}, {"member": "cell 2, site 87", "note": "Its own metals are Zn2.", "r²SCAN": 0.99, "HSE06": 1.05, "DD-PBE0": 1.09, "HISS": 1.15, "HSE06, relaxed": 1.05}, {"member": "cell 3, site 101", "note": "Its own metals are Ga2.", "r²SCAN": 0.83, "HSE06": 0.77, "DD-PBE0": 0.73, "HISS": 0.7, "HSE06, relaxed": 0.77}, {"member": "cell 3, site 103", "note": "Its own metals are Ga.", "r²SCAN": 0.73, "HSE06": 0.73, "DD-PBE0": 0.75, "HISS": 0.83, "HSE06, relaxed": 0.73}, {"member": "cell 3, site 167", "note": "Its own metals are GaZn.", "r²SCAN": 0.86, "HSE06": 0.85, "DD-PBE0": 0.85, "HISS": 0.87, "HSE06, relaxed": 0.85}, {"member": "cell 3, site 93", "note": "Its own metals are GaZn.", "r²SCAN": 0.65, "HSE06": 0.71, "DD-PBE0": 0.76, "HISS": 0.87, "HSE06, relaxed": 0.71}, {"member": "cell 4, site 103", "note": "Its own metals are Ga.", "r²SCAN": 0.68, "HSE06": 0.76, "DD-PBE0": 0.83, "HISS": 0.94, "HSE06, relaxed": 0.76}, {"member": "cell 4, site 104", "note": "Its own metals are Ga.", "r²SCAN": 0.78, "HSE06": 0.77, "DD-PBE0": 0.74, "HISS": 0.68, "HSE06, relaxed": 0.77}, {"member": "cell 4, site 160", "note": "Its own metals are GaZn.", "r²SCAN": 0.74, "HSE06": 0.72, "DD-PBE0": 0.71, "HISS": 0.69, "HSE06, relaxed": 0.72}, {"member": "cell 4, site 161", "note": "Its own metals are GaZn.", "r²SCAN": 0.94, "HSE06": 1.02, "DD-PBE0": 1.04, "HISS": 0.99, "HSE06, relaxed": 1.01}, {"member": "cell 5, site 118", "note": "Its own metals are Ga.", "r²SCAN": 1.03, "HSE06": 1.05, "DD-PBE0": 1.08, "HISS": 1.18, "HSE06, relaxed": 1.06}, {"member": "cell 5, site 133", "note": "Its own metals are Ga.", "r²SCAN": 0.91, "HSE06": 0.88, "DD-PBE0": 0.82, "HISS": 0.68, "HSE06, relaxed": 0.88}, {"member": "cell 5, site 152", "note": "Its own metals are Ga.", "r²SCAN": 0.98, "HSE06": 0.94, "DD-PBE0": 0.9, "HISS": 0.92, "HSE06, relaxed": 0.94}, {"member": "cell 5, site 164", "note": "Its own metals are Ga2.", "r²SCAN": 0.74, "HSE06": 0.79, "DD-PBE0": 0.84, "HISS": 0.93, "HSE06, relaxed": 0.79}, {"member": "cell 6, site 108", "note": "Its own metals are GaZn.", "r²SCAN": 0.48, "HSE06": 0.5, "DD-PBE0": 0.49, "HISS": 0.55, "HSE06, relaxed": 0.5}, {"member": "cell 6, site 79", "note": "Its own metals are GaZn.", "HSE06": 0.37, "DD-PBE0": 0.35, "HISS": 0.34, "HSE06, relaxed": 0.38}, {"member": "cell 6, site 94", "note": "Its own metals are Ga.", "r²SCAN": 0.34, "HSE06": 0.33, "DD-PBE0": 0.33, "HISS": 0.32, "HSE06, relaxed": 0.34}, {"member": "cell 7, site 112", "note": "Its own metals are GaZn.", "DD-PBE0": 0.5, "HISS": 0.57}, {"member": "cell 7, site 136", "note": "Its own metals are GaZn.", "r²SCAN": 0.69, "HSE06": 0.72, "DD-PBE0": 0.73, "HISS": 0.77, "HSE06, relaxed": 0.73}, {"member": "cell 7, site 140", "note": "Its own metals are Ga.", "r²SCAN": 0.7, "HSE06": 0.65, "DD-PBE0": 0.65, "HISS": 0.55}, {"member": "cell 7, site 88", "note": "Its own metals are Ga.", "r²SCAN": 1.01, "HSE06": 1.01, "DD-PBE0": 1.04, "HISS": 1.16, "HSE06, relaxed": 1.01}, {"member": "cell 8, site 138", "note": "Its own metals are Zn2. Its defect led to a lower form of the cell.", "r²SCAN": 1.3, "HSE06": 1.33, "DD-PBE0": 1.35, "HISS": 1.44, "HSE06, relaxed": 1.33}, {"member": "cell 8, site 148", "note": "Its own metals are GaZn.", "r²SCAN": 0.91, "HSE06": 1.04, "DD-PBE0": 1.07, "HISS": 1.07, "HSE06, relaxed": 1.04}, {"member": "cell 8, site 160", "note": "Its own metals are GaZn.", "r²SCAN": 0.51, "HSE06": 0.52, "DD-PBE0": 0.52, "HISS": 0.48, "HSE06, relaxed": 0.52}, {"member": "cell 8, site 77", "note": "Its own metals are Zn2.", "r²SCAN": 0.91, "HSE06": 0.95, "DD-PBE0": 0.98, "HISS": 1.01, "HSE06, relaxed": 0.95}]}, {"quantity": "the barrier of the lowest hop found at charge −1 (from H on metal to a hydroxyl), in eV", "methods_and_checks": ["Plane-wave PAW DFT, in periodic amorphous cells of about 72 metal atoms that a learned potential quenched and r²SCAN relaxed. r²SCAN found the structures, and the hybrids are single points there. DD-PBE0 has 1/ε∞ of exact exchange, and HISS is a double range-separated hybrid. \"HSE06, relaxed\" is no single point, but has each structure converged again in HSE06. At each charge DFT relaxed starting structures about the site, and for a full shell that stayed there a learned potential proposed more. The lowest form at the site was taken, which needn't be the lowest in the cell. Where hops were searched, it then settled, step by step, into any lower minimum that it reaches with its electrons kept, either over less than 0.2 eV or, if that minimum is no hop away, by a way no higher than its lowest hop. Values are for the settled form unless they say otherwise. H was searched throughout one sphere, of radius 3.5 Å about an O, so its forms lie at different places. At +1 it's a hydroxyl. At −1 it was searched as H⁻ on metal, and separately as a hydroxyl beside two electrons that metals trap within 4.2 Å of the H, and a level takes the lower of those in each method unless it says otherwise. That second search mostly began by drawing two metals together as the O between them made way. It had no learned potential, hops or settling, so how fast its form arises is unknown, and charge 0 wasn't started from it. A hop moves an O or H by over 1.5 Å to another site, or changes what an H is bonded to. It keeps any trapped electrons at every minimum and saddle on its way, and in r²SCAN has a barrier back of at least 0.15 eV. Its barrier is r²SCAN's highest saddle over the start, with no zero-point energy or correction for images. Where it has several, those within 0.1 eV of that one were tested too, and some lower ones, as where its prefactor is large. Its rate adds the waiting time over any of them that lengthens the wait by a quarter or more in some method. An untested one may still be the slowest. A rate is along that one way, and counts no time in any minimum but the start. A hop's end may fall further. A single hop may be undone, so these aren't the activation energies of diffusion. A hop is a site's lowest of its sort in r²SCAN, even where the defect would sooner ionise. A site has no value where none of that sort was converged, and may have none where its search suggests a lower one, so those that have one needn't be typical. Nor has it one in a method in which the hop is shallow, with a filled level at its start or a counted saddle over the conduction edge or within 0.3 eV of it. Against the RPA at the same structures, 36 barriers of defects with H were on average 12% lower in r²SCAN, and 7 to 8% in HSE06 and DD-PBE0, while HISS's scattered by 12%. For 24 of bare vacancies, the root mean square difference was 5% in HSE06 and DD-PBE0, 10% in r²SCAN and 14% in HISS. Converged again in cells eight times as large, in r²SCAN at the lower cutoff, 61 barriers moved by 0.10 eV (root mean square; 12% of their mean), and most where the defect rearranges the film widely. Nine more had saddles whose filled level lay over r²SCAN's conduction edge or within 0.3 eV of it, and at least four of those ionised. Even with their electrons kept at the defect, the nine fell by 25% on average (17% in HSE06 at those structures), and two by over 75%. We found no measurement of single hops in a film, or of H⁻'s, so only H⁺'s long-range diffusion was tested. For H⁺ in crystalline In₂O₃, HSE06's diffusivity at 450 °C was 6 times the measured one, within our bar of 30 times, but its activation energy was 44% (0.21 eV) too high, which misses our bar of 25%. In amorphous InGaZnO₄, HSE06's diffusivity (a geometric mean of eight cells) was off from four measured ones by a factor of 12 (from the logarithms' root mean square), within the bar of 30, being about 12 times too low at 100 °C and 19 times too high at 400. Its activation energy was 54% (0.44 eV) over the slope through those four, which misses the bar of 25%, and the other methods' were 46 to 68% over. The search was widened after the first comparison, in which HSE06 had a factor of 14 and 61%. The four are from one study, by way of a later paper's figure, of films rich in H whose ratio we took to be 1:1:1, and don't lie on one line: deuterium's slope up to 200 °C is 0.89 eV, and H's from 300 °C is 1.29. In crystalline ZnO, where we set no bar as measured slopes disagree, HSE06's diffusivity at 300 °C was about 85 times two measured ones, which traps may lower. Models of films' anneals and transistors' drift that were built on like calculations have missed their tests against measurements."], "members": [{"member": "cell 1, site 101", "note": "Its own metals are Ga2.", "HSE06": 1.33, "DD-PBE0": 1.41, "HISS": 1.54, "HSE06, relaxed": 1.33}, {"member": "cell 1, site 114", "note": "Its own metals are Ga.", "r²SCAN": 1.48, "HSE06": 1.51, "DD-PBE0": 1.53, "HISS": 1.54, "HSE06, relaxed": 1.52}, {"member": "cell 1, site 127", "note": "Its own metals are GaZn.", "r²SCAN": 1.23, "HSE06": 1.28, "DD-PBE0": 1.35, "HISS": 1.45, "HSE06, relaxed": 1.28}, {"member": "cell 1, site 96", "note": "Its own metals are GaZn.", "r²SCAN": 1.6, "HSE06": 1.68, "DD-PBE0": 1.78, "HISS": 1.94, "HSE06, relaxed": 1.68}, {"member": "cell 2, site 126", "note": "Its own metals are Zn3.", "r²SCAN": 1.5, "HSE06": 1.61, "DD-PBE0": 1.68, "HISS": 1.81, "HSE06, relaxed": 1.6}, {"member": "cell 2, site 149", "note": "Its own metals are Ga2.", "r²SCAN": 1.15, "HSE06": 1.19, "DD-PBE0": 1.24, "HISS": 1.29, "HSE06, relaxed": 1.19}, {"member": "cell 2, site 156", "note": "Its own metals are Ga2.", "r²SCAN": 1.15, "HSE06": 1.21, "DD-PBE0": 1.28, "HISS": 1.37, "HSE06, relaxed": 1.21}, {"member": "cell 2, site 87", "note": "Its own metals are Zn2.", "r²SCAN": 1.68, "HSE06": 1.78, "DD-PBE0": 1.89, "HISS": 2.08, "HSE06, relaxed": 1.78}, {"member": "cell 3, site 101", "note": "Its own metals are Ga2.", "r²SCAN": 0.91, "HSE06": 0.96, "DD-PBE0": 1.04, "HISS": 1.18, "HSE06, relaxed": 0.96}, {"member": "cell 4, site 103", "note": "Its own metals are Ga.", "r²SCAN": 2.19, "HSE06": 2.34, "DD-PBE0": 2.46, "HISS": 2.64, "HSE06, relaxed": 2.34}, {"member": "cell 5, site 118", "note": "Its own metals are Ga.", "r²SCAN": 1.55, "HSE06": 1.67, "DD-PBE0": 1.79, "HISS": 2.01, "HSE06, relaxed": 1.67}, {"member": "cell 5, site 133", "note": "Its own metals are Ga.", "r²SCAN": 1.82, "HSE06": 1.81, "DD-PBE0": 1.85, "HISS": 1.88, "HSE06, relaxed": 1.81}, {"member": "cell 5, site 152", "note": "Its own metals are Ga.", "r²SCAN": 2.31, "HSE06": 2.39, "DD-PBE0": 2.47, "HISS": 2.52, "HSE06, relaxed": 2.38}, {"member": "cell 6, site 108", "note": "Its own metals are GaZn.", "r²SCAN": 1.99, "HSE06": 2.16, "DD-PBE0": 2.27, "HISS": 2.56, "HSE06, relaxed": 2.16}, {"member": "cell 6, site 112", "note": "Its own metals are GaZn.", "r²SCAN": 1.19, "HSE06": 1.29, "DD-PBE0": 1.37, "HISS": 1.47, "HSE06, relaxed": 1.29}, {"member": "cell 6, site 94", "note": "Its own metals are Ga.", "HSE06": 1.81, "DD-PBE0": 1.91, "HISS": 2.02, "HSE06, relaxed": 1.81}, {"member": "cell 7, site 112", "note": "Its own metals are GaZn.", "r²SCAN": 0.93, "HSE06": 0.96, "DD-PBE0": 1.01, "HISS": 1.11, "HSE06, relaxed": 0.96}, {"member": "cell 7, site 136", "note": "Its own metals are GaZn.", "r²SCAN": 0.86, "HSE06": 0.85, "DD-PBE0": 0.91, "HISS": 1.01, "HSE06, relaxed": 0.85}, {"member": "cell 7, site 88", "note": "Its own metals are Ga.", "r²SCAN": 1.77, "HSE06": 1.88, "DD-PBE0": 1.97, "HISS": 2.09, "HSE06, relaxed": 1.88}, {"member": "cell 8, site 138", "note": "Its own metals are Zn2. Its defect led to a lower form of the cell.", "r²SCAN": 1.73, "HSE06": 1.8, "DD-PBE0": 1.89, "HISS": 2.06, "HSE06, relaxed": 1.8}, {"member": "cell 8, site 77", "note": "Its own metals are Zn2.", "r²SCAN": 1.63, "HSE06": 1.69, "DD-PBE0": 1.78, "HISS": 1.89, "HSE06, relaxed": 1.68}], "agreement": {"margin": 0.05, "all methods": {"on_each_member's_sign": {"agree": 21, "disagree": 0}, "on_each_pair's_order": {"agree": 179, "disagree": 6, "too_close_to_tell": 25}}, "DD-PBE0 against HSE06": {"on_each_member's_sign": {"agree": 21, "disagree": 0}, "on_each_pair's_order": {"agree": 195, "disagree": 0, "too_close_to_tell": 15}, "mean_difference": 0.08, "mean_absolute_difference_as_percent_of_the_mean_size": 5.1, "mean_absolute_difference_in_changes_between_members_as_percent_of_their_mean_size": 6.1}, "HISS against HSE06": {"on_each_member's_sign": {"agree": 21, "disagree": 0}, "on_each_pair's_order": {"agree": 186, "disagree": 2, "too_close_to_tell": 22}, "mean_difference": 0.203, "mean_absolute_difference_as_percent_of_the_mean_size": 12.8, "mean_absolute_difference_in_changes_between_members_as_percent_of_their_mean_size": 20.1}, "HSE06, relaxed against HSE06": {"on_each_member's_sign": {"agree": 21, "disagree": 0}, "on_each_pair's_order": {"agree": 195, "disagree": 0, "too_close_to_tell": 15}, "mean_difference": -0.000952, "mean_absolute_difference_as_percent_of_the_mean_size": 0.1, "mean_absolute_difference_in_changes_between_members_as_percent_of_their_mean_size": 0.7}, "r²SCAN against HSE06": {"on_each_member's_sign": {"agree": 19, "disagree": 0}, "on_each_pair's_order": {"agree": 153, "disagree": 0, "too_close_to_tell": 18}, "mean_difference": -0.0732, "mean_absolute_difference_as_percent_of_the_mean_size": 4.8, "mean_absolute_difference_in_changes_between_members_as_percent_of_their_mean_size": 10.7}}}]}